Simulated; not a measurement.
{"title": "First ligand exchange, on hydroxylated monoclinic HfO₂(-111), with 2.3 terminal OH and 2.3 bridging OH per nm²: Fe(iPr-amd)₂ binds at O–H and loses iPr-amd as HiPr-amd", "sort": "first ligand exchange", "process": "Steps of this sort occur in a precursor's half-cycle of atomic layer deposition. These molecules and this surface are one of many combinations that were calculated for comparison, and need not be a working process.", "equation": "O–H* + Fe(iPr-amd)₂ → O–Fe(iPr-amd)* + HiPr-amd", "notation": "A star marks what is bound to the surface. iPr-amd is N,N'-diisopropylacetamidinato.", "surface": "hydroxylated monoclinic HfO₂(-111), with 2.3 terminal OH and 2.3 bridging OH per nm²", "molecules": ["Fe(iPr-amd)₂, bis(N,N'-diisopropylacetamidinato)iron", "HiPr-amd, N,N'-diisopropylacetamidine"], "series": [{"series": "on several surfaces: Fe(iPr-amd)₂ binds at X–H and loses iPr-amd as HiPr-amd", "what_changes": "the surface", "here": "hydroxylated monoclinic HfO₂(-111), with 2.3 terminal OH and 2.3 bridging OH per nm²"}, {"series": "on hydroxylated monoclinic HfO₂(-111), with 2.3 terminal OH and 2.3 bridging OH per nm²: M(iPr-amd)₂ binds at O–H and loses iPr-amd as HiPr-amd", "what_changes": "the central atom M", "here": "Fe"}, {"series": "on hydroxylated monoclinic HfO₂(-111), with 2.3 terminal OH and 2.3 bridging OH per nm²: FeL₂ binds at O–H and loses L as HL", "what_changes": "the ligand L", "here": "iPr-amd"}], "method": {"slab": "The slab was cut from the bulk crystal, with 3 trilayers, of which the lowest is held. Water was split on it, at places that were sought with the learned potential PET-MAD and ranked in r²SCAN+rVV10. Its back has the same ending, which is held too. The cell has r²SCAN+rVV10's own lattice constants. A terminal OH can lean over to bridge two Hf at almost no change of energy, so an adsorbate can move it. On the like face of ZrO₂ every OH is bridging. For this record DFT relaxed all but the 45 held atoms of the slab's 126 (Hf₃₆H₁₂O₇₈), in a periodic cell of 11.87 by 12.09 Å at 114° (1.31 nm²) that is 30 Å high.", "dft": "Plane-wave PAW DFT in our DFT code, with a cutoff of 540 eV (around which the plane waves fade out), the Γ point alone, Gaussian smearing of 0.01 eV and a dipole correction. Each gas is one molecule in a box, at the same cutoff. Structures were converged on r²SCAN+rVV10's own forces, to 0.03 eV/Å unless a doubt says otherwise, by our optimiser, in which a learned potential only chooses the next point. Each energy is then a single point with a search for lower electronic states, magnetic ones included. The values in HSE06-D3(BJ), rev-vdW-DF2, RPBE and ωB97M-V are such single points on r²SCAN+rVV10's structures, and not those methods' own minima or saddles. RPBE has no dispersion term, so can put a state that dispersion binds, as it does a large adsorbed molecule, far too high.", "search": "Paths were searched with the potential PET-MAD (PET-MAD-S 1.6, learned from r²SCAN without spin), with D3(BJ) added. From 26 choices of reacting atoms it relaxed 224 poses with the bonds half made, tried to climb from 32 of them to saddles, and drove the bonds from 20 other starts, and found 35 paths, repeats included. The choices were of these sorts: at an OH bonded to one Hf, with that group's own hydrogen; at an OH bonded to two Hf, with that group's own hydrogen; at an OH bonded to two Hf, with the proton of a neighbour, an OH bonded to one Hf; at an OH bonded to one Hf, with the proton of a neighbour, an OH bonded to two Hf; at an O atom bonded to three Hf, with the proton of a neighbour, an OH bonded to two Hf; at an O atom bonded to three Hf, with the proton of a neighbour, an OH bonded to one Hf; at an OH bonded to one Hf, with that group's own hydrogen, from a start that also touches an O atom bonded to three Hf; at an OH bonded to two Hf, with that group's own hydrogen, from a start that also touches an OH bonded to one Hf; and 2 more. A second learned potential made 192 further searches for saddles and relaxed 200 poses of the adsorbed gas. 2 of the lowest paths were then tried in DFT. The record gives one that runs downhill from the gas if there is one, and otherwise the lowest, preferring those without side reactions. Each saddle has a negative curvature in DFT, and was followed down on both sides. A lower path, or another reaction altogether, may exist. Any barrier between the gas and the path's start wasn't searched for in DFT.", "warnings": "The optimiser's points go through the program's interface for dynamics, which can warn of a trajectory's energy whenever the search jumps to an unrelated structure. A real change of electronic state at a given structure shows against its single point, and is then listed as a doubt."}, "known_errors": ["This sort of step missed our check against measurements. Against 4 measured apparent activation energies, of silanes with silica's OH and of water with Al–CH₃, with zero-point terms added, r²SCAN+rVV10 was off by 0.27 eV on average (31% of their mean size), and too low in 2. On the same structures the error was 0.26 eV (30%) in HSE06-D3(BJ), 0.28 eV (33%) in rev-vdW-DF2, 0.48 eV (56%) in RPBE. Of 5 differences over 0.3 eV between those cases, r²SCAN+rVV10 had the right sign in 3, and was off by 0.45 eV (55%) on average. One reference was measured in supercritical CO₂, and one is our slope through two measured rates. No barrier of a metal precursor, or on a nitride, was checked. As a rough test of energies, one molecule's ligand exchanges in r²SCAN+rVV10 released this share of a whole cycle's measured heat, which includes the film's condensation: 72% for Al₂O₃.", "In 97 random steps of this kind, searched with one potential, a second search with twice the tries found a path more than 0.1 eV lower, or one with no barrier, in 16, where barriers averaged 0.9 eV. Three slower ones hadn't ended, and neither search can find a mechanism that wasn't among its routes.", "On our structures, mostly of non-metals, VASP's single points repeated 133 of r²SCAN+rVV10's barriers to 0.008 eV on average (1% of their mean size), and 159 reaction energies to 0.012 eV (1%). A finer k-mesh moved such values by under 0.01 eV on average (under 1%), and by 0.17 eV at most.", "Energies are electronic ones, extrapolated to no smearing, with no zero-point, thermal or entropy terms and no spin–orbit coupling. They hold for this slab and coverage, and the slab's size wasn't varied for this case."], "doubts": ["Some of these results are doubtful; see the notes after them."], "reacting_bonds": {"site_and_mechanism": "at an OH bonded to two Hf, with that group's own hydrogen, from a start that also touches an OH bonded to one Hf", "bonds_to_form": ["H119–N158", "Fe127–O116"], "bonds_to_break": ["O116–H119"], "pairs_that_the_search_drew_together": ["Fe127–O122"], "bonds_free_to_break_or_stay": ["Fe127–N158", "Fe127–N161"]}, "outcome": "One saddle was found on the path. The path's largest rise is from the path's end to the products apart.", "values": [{"quantity": "barrier", "definition": "The energy of the saddle less that of the adsorbed complex. The path itself starts 0.21 eV above the latter, and no barrier between those two was calculated.", "eV": null}, {"quantity": "saddle's energy from the gas", "definition": "The energy of the saddle less that of the reactants apart. It's negative where the saddle lies below the gas's level.", "eV": null}, {"quantity": "reverse barrier", "definition": "The energy of the saddle less that of the path's end.", "eV": null}, {"quantity": "largest rise", "definition": "Each method's own largest rise from one state to a later one, between the reactants and the products, among the states that it calculated. In r²SCAN+rVV10 it's from the path's end to the products apart.", "eV": {"r²SCAN+rVV10": 1.3, "HSE06-D3(BJ)": 1.38, "rev-vdW-DF2": 0.89, "RPBE": 2.36, "ωB97M-V": 1.58}, "agreement": "The slab's 4 methods with dispersion span 0.69 eV, or 53% of r²SCAN+rVV10's value."}, {"quantity": "adsorption energy", "definition": "The energy of the adsorbed complex less that of the reactants apart. It's negative where the gas binds, before it reacts. Only places near the reacting sites were searched.", "eV": {"r²SCAN+rVV10": -1.93, "HSE06-D3(BJ)": -2.21, "rev-vdW-DF2": -1.27, "RPBE": 1.87, "ωB97M-V": -2.27}, "agreement": "The slab's 4 methods with dispersion agree on the sign, and span 1.00 eV, or 52% of r²SCAN+rVV10's value. RPBE, without dispersion, has the opposite sign to r²SCAN+rVV10."}, {"quantity": "reaction energy", "definition": "The energy of the products apart less that of the reactants apart. It's negative where the step releases energy. The surface after was relaxed from this path's end, and may not be in its lowest form.", "eV": {"r²SCAN+rVV10": -1.03, "HSE06-D3(BJ)": -1.19, "rev-vdW-DF2": -0.78, "RPBE": -0.11, "ωB97M-V": -1.01}, "agreement": "The slab's 4 methods with dispersion agree on the sign, and span 0.41 eV, or 40% of r²SCAN+rVV10's value. RPBE, without dispersion, has the same sign as r²SCAN+rVV10."}, {"quantity": "reaction energy to the lowest product found", "definition": "The same equation's energy, to the lowest product of a separate search over sites and conformers, which a learned potential proposed and DFT relaxed. No path to that product was calculated. This case's series take this value. Its route or site, before it relaxed: at an OH bonded to two Hf, with that group's own hydrogen, from a start that also touches an O atom bonded to three Hf. In it O95 is bonded to Hf97, Hf101, Hf108 and Fe127; O115 is bonded to Fe127, Hf92 and Hf108; Fe127 is bonded to O115, O121, N161, O95 and N158. It's the lower of the two in r²SCAN+rVV10, but in RPBE the product of the plain reaction energy lies lower.", "eV": {"r²SCAN+rVV10": -1.37, "HSE06-D3(BJ)": -1.34, "rev-vdW-DF2": -0.89, "RPBE": 0.7, "ωB97M-V": -1.49}, "agreement": "The slab's 4 methods with dispersion agree on the sign, and span 0.60 eV, or 44% of r²SCAN+rVV10's value. RPBE, without dispersion, has the opposite sign to r²SCAN+rVV10."}, {"quantity": "reaction energy before anything leaves", "definition": "The energy of the path's end less that of the reactants apart.", "eV": {"r²SCAN+rVV10": -2.33, "HSE06-D3(BJ)": -2.57, "rev-vdW-DF2": -1.67, "RPBE": 1.44, "ωB97M-V": -2.59}, "agreement": "The slab's 4 methods with dispersion agree on the sign, and span 0.92 eV, or 39% of r²SCAN+rVV10's value. RPBE, without dispersion, has the opposite sign to r²SCAN+rVV10."}, {"quantity": "desorption energy of what leaves", "definition": "The energy of the products apart less that of the path's end. It includes the surface's relaxation afterwards, and no barrier to it was searched for.", "eV": {"r²SCAN+rVV10": 1.3, "HSE06-D3(BJ)": 1.38, "rev-vdW-DF2": 0.89, "RPBE": -1.54, "ωB97M-V": 1.58}, "agreement": "The slab's 4 methods with dispersion agree on the sign, and span 0.69 eV, or 53% of r²SCAN+rVV10's value. RPBE, without dispersion, has the opposite sign to r²SCAN+rVV10."}], "notes": ["DFT's first path began with a bond already parted or formed, and the way there raised its top to -1.17 eV from the reactants apart in r²SCAN+rVV10. It then tried the proposed paths that start whole and whose saddles lay below that. This record gives the second path. The first's last energy is -0.89 eV.", "No rate is given, since the barrier or the vibrations that were calculated don't support one.", "HSE06-D3(BJ)'s values are less sure, since the program warned of the surface after the step (dispersion reference change)."], "states": {"about": "All of these are r²SCAN+rVV10's, unless a key names another method. An atom's number is its place in the cell, and a bonded neighbour is any atom within about 1.3 times the sum of the covalent radii, which at a saddle can be a mere contact. Energies count from the surface before the step, with any arriving gas far away. An imaginary wavenumber is from DFT's curvature along a direction that the optimiser's model gave, so its size is a lower limit. Stiff vibrations are the harmonic ones above 1300 cm⁻¹, of the atoms around the reacting bonds alone. Atoms' moments are Hirshfeld's. A slab's gap and edges are those of the whole thin slab at its k-points, surface states and underside included, so they aren't the material's own. Where a molecule has no bound empty level, its LUMO is a state of its box. The dipole is the whole cell's, and is positive where its positive end is on top.", "in_order": [{"state": "the surface before the step", "is": "a minimum", "lengths_Å": {"O116–H119": 0.99}, "stiff_vibrations_per_cm": [3174, 3841], "bonded_neighbours_Å": {"O116": "H119 0.99, Hf107 2.12, Hf91 2.17", "H119": "O116 0.99", "O122": "H125 0.96, Hf98 2.03"}, "bader_charges_e": {"O116": -1.32, "H119": 0.63, "O122": -1.25}, "gap_eV": {"r²SCAN+rVV10": 4.86, "HSE06-D3(BJ)": 5.98}, "band_edges_from_the_vacuum_eV": {"r²SCAN+rVV10": {"highest_filled": -7.01, "lowest_empty": -2.15}, "HSE06-D3(BJ)": {"highest_filled": -7.74, "lowest_empty": -1.76}}, "dipole_e_Å": 0.01}, {"state": "the arriving gas", "is": "a molecule of FeC₁₆H₃₄N₄", "lengths_Å": {"Fe127–N158": 2.02, "Fe127–N161": 2.02}, "stiff_vibrations_per_cm": [1322, 1333, 1471, 1482, 2952, 2962], "bonded_neighbours_Å": {"Fe127": "N134 2.02, N161 2.02, N158 2.02, N131 2.03", "N158": "C159 1.33, C156 1.45, Fe127 2.02", "N161": "C159 1.33, C162 1.45, Fe127 2.02"}, "bader_charges_e": {"Fe127": 1.26, "N158": -1.31, "N161": -1.31}, "moments_muB": {"molecule": 4.0, "Fe127": 3.54}, "homo_lumo_gap_eV": {"r²SCAN+rVV10": 1.51, "HSE06-D3(BJ)": 3.99}}, {"state": "the adsorbed complex", "is": "a minimum off the path, the lowest that was found with the gas whole, which may lie at another site", "energy_eV": -1.93, "lengths_Å": {"Fe127–N158": 2.36, "Fe127–N161": 2.08, "N158–Hf108": 2.42, "Fe127–O121": 2.02}, "stiff_vibrations_per_cm": [1312, 1368, 1580, 2960, 2969, 3297, 3834], "bonded_neighbours_Å": {"Hf108": "O95 2.08, O82 2.11, O115 2.15, O110 2.17, O87 2.21, O113 2.23, N158 2.42", "O121": "H124 0.97, Fe127 2.02, Hf97 2.12", "Fe127": "O121 2.02, N161 2.08, N131 2.12, N134 2.15, N158 2.36", "N158": "C159 1.39, C156 1.49, Fe127 2.36, Hf108 2.42", "N161": "C159 1.30, C162 1.46, Fe127 2.08"}, "bader_charges_e": {"Hf108": 2.73, "O121": -1.27, "Fe127": 1.35, "N158": -1.25, "N161": -1.32, "sum over the atoms from the gas": 0.04}, "moments_muB": {"cell": 4.0, "Fe127": 3.6}, "gap_eV": {"r²SCAN+rVV10": 1.4, "HSE06-D3(BJ)": 3.37}, "dipole_e_Å": 0.5, "other_bonds_since_the_reactants": "Hf108–N158 and O121–Fe127 formed"}, {"state": "the path's start", "is": "a minimum", "energy_eV": -1.72, "lengths_Å": {"H119–N158": 1.78, "Fe127–O116": 2.83, "O116–H119": 0.98, "Fe127–O122": 2.01, "Fe127–N158": 2.07, "Fe127–N161": 2.83}, "other_bonds_since_the_reactants": "Hf107–N161 formed"}, {"state": "the saddle", "is": "a saddle", "energy_eV": -1.4, "lengths_Å": {"H119–N158": 1.23, "Fe127–O116": 2.37, "O116–H119": 1.24, "Fe127–O122": 2.01, "Fe127–N158": 2.24, "Fe127–N161": 2.88}, "angles_deg": {"O116–H119–N158": 161, "Fe127–N158–H119": 68, "H119–O116–Fe127": 63, "N158–Fe127–O116": 64, "N161–Fe127–O116": 66}, "imaginary_wavenumber_per_cm": 651, "bonded_neighbours_Å": {"O116": "H119 1.24, Hf91 2.06, Hf107 2.11", "H119": "N158 1.23, O116 1.24", "O122": "H125 0.97, Fe127 2.01, Hf98 2.11", "Fe127": "O122 2.01, N131 2.09, N134 2.11, N158 2.24", "N158": "H119 1.23, C159 1.36, C156 1.47, Fe127 2.24", "N161": "C159 1.32, C162 1.49, Hf107 2.55"}, "bader_charges_e": {"O116": -1.32, "H119": 0.56, "O122": -1.27, "Fe127": 1.36, "N158": -1.29, "N161": -1.3}, "moments_muB": {"cell": 4.0, "Fe127": 3.57}, "gap_eV": {"r²SCAN+rVV10": 1.47, "HSE06-D3(BJ)": 3.67}, "dipole_e_Å": 0.67, "other_bonds_since_the_reactants": "Hf107–N161 formed"}, {"state": "the path's end", "is": "a minimum", "energy_eV": -2.33, "lengths_Å": {"H119–N158": 1.02, "Fe127–O116": 1.94, "O116–H119": 2.13, "Fe127–O122": 2.01, "Fe127–N158": 3.26, "Fe127–N161": 3.43}, "bonded_neighbours_Å": {"O116": "Fe127 1.94, Hf91 2.08, Hf107 2.10", "H119": "N158 1.02", "O122": "H125 0.97, Fe127 2.01, Hf98 2.10", "Fe127": "O116 1.94, O122 2.01, N134 2.09, N131 2.09", "N158": "H119 1.02, C159 1.35, C156 1.47", "N161": "C159 1.31, C162 1.49, Hf107 2.48"}, "bader_charges_e": {"O116": -1.34, "H119": 0.46, "O122": -1.26, "Fe127": 1.34, "N158": -1.26, "N161": -1.28}, "moments_muB": {"cell": 4.0, "Fe127": 3.58}, "gap_eV": {"r²SCAN+rVV10": 1.64, "HSE06-D3(BJ)": 3.54}, "dipole_e_Å": 0.79, "other_bonds_since_the_reactants": "Hf107–N161 formed"}, {"state": "the surface after the step", "is": "a minimum", "lengths_Å": {"Fe127–O116": 1.9, "Fe127–O122": 1.97}, "stiff_vibrations_per_cm": [3786], "bonded_neighbours_Å": {"O116": "Fe127 1.90, Hf91 2.05, Hf107 2.07", "O122": "H125 0.96, Fe127 1.97, Hf98 2.12", "Fe127": "O116 1.90, O122 1.97, N134 2.03, N131 2.04"}, "bader_charges_e": {"O116": -1.32, "O122": -1.27, "Fe127": 1.33}, "moments_muB": {"cell": 4.0, "Fe127": 3.55, "O116": 0.11}, "gap_eV": {"r²SCAN+rVV10": 1.64, "HSE06-D3(BJ)": 3.33}, "band_edges_from_the_vacuum_eV": {"r²SCAN+rVV10": {"highest_filled": -3.57, "lowest_empty": -1.92}, "HSE06-D3(BJ)": {"highest_filled": -4.68, "lowest_empty": -1.36}}, "dipole_e_Å": 0.36}, {"state": "the leaving gas", "is": "a molecule of C₈H₁₈N₂", "lengths_Å": {"H119–N158": 1.01}, "stiff_vibrations_per_cm": [1348, 1366, 1512, 1671, 2943, 3054, 3606], "bonded_neighbours_Å": {"H119": "N158 1.01", "N158": "H119 1.01, C159 1.37, C156 1.46", "N161": "C159 1.28, C162 1.45"}, "bader_charges_e": {"H119": 0.38, "N158": -1.21, "N161": -1.26}, "homo_lumo_gap_eV": {"r²SCAN+rVV10": 4.92, "HSE06-D3(BJ)": 5.2}}]}, "structures": {"about": "Positions in Å of the reacting groups and the atoms that hold them, with the vacuum along +z. The slab is periodic in its plane, so two bonded atoms may be printed a cell apart. The minima and saddles are r²SCAN+rVV10's.", "the path's start": "Hf91 2.13 9.02 14.46; Hf98 2.64 12.97 14.80; Hf107 -0.61 10.86 15.28; O116 1.20 9.99 16.03; H119 1.20 9.66 16.95; O122 2.54 12.70 16.89; H125 3.47 12.69 17.15; Fe127 1.92 11.46 18.34; C128 0.90 13.28 21.70; C129 2.23 13.51 20.99; C130 2.24 14.85 20.24; N131 2.53 12.42 20.09; C132 3.77 11.93 19.99; C133 4.85 12.32 20.96; N134 3.91 11.08 18.98; C135 5.14 10.38 18.62; C136 5.61 9.32 19.63; C137 6.29 11.31 18.22; H138 0.07 13.27 20.99; H139 0.70 14.07 22.43; H140 0.90 12.32 22.22; H141 2.99 13.57 21.77; H142 2.00 15.68 20.90; H143 3.23 15.03 19.81; H144 1.52 14.83 19.42; H145 5.11 13.37 20.85; H146 4.51 12.17 21.99; H147 5.76 11.73 20.82; H148 4.87 9.81 17.72; H149 6.39 8.70 19.17; H150 6.04 9.77 20.53; H151 4.79 8.68 19.93; H152 6.68 11.88 19.06; H153 7.11 10.72 17.79; H154 5.97 12.03 17.46; C155 1.65 8.95 20.78; C156 1.16 8.57 19.38; C157 2.24 7.87 18.57; N158 0.74 9.78 18.67; C159 -0.52 10.07 18.44; C160 -1.62 9.20 19.00; N161 -0.79 11.12 17.62; C162 -1.67 12.20 18.19; C163 -2.17 12.00 19.62; C164 -0.84 13.48 18.19; H165 1.97 8.06 21.32; H166 2.50 9.63 20.70; H167 0.87 9.45 21.34; H168 0.32 7.88 19.49; H169 1.83 7.49 17.63; H170 3.06 8.56 18.34; H171 2.65 7.02 19.12; H172 -2.60 9.58 18.74; H173 -1.51 8.19 18.57; H174 -1.56 9.08 20.09; H175 -2.54 12.35 17.54; H176 -2.56 12.96 19.98; H177 -1.36 11.70 20.29; H178 -2.98 11.28 19.71; H179 -0.09 13.43 18.98; H180 -0.26 13.59 17.27; H181 -1.46 14.36 18.35", "the saddle": "Hf91 2.11 9.05 14.51; Hf98 2.65 12.97 14.79; Hf107 -0.59 10.83 15.24; O116 1.17 10.01 16.08; H119 0.87 9.48 17.15; O122 2.50 12.64 16.87; H125 3.40 12.71 17.21; Fe127 1.85 11.13 18.05; C128 0.45 12.30 21.50; C129 1.79 12.79 20.98; C130 1.70 14.21 20.42; N131 2.26 11.88 19.95; C132 3.51 11.45 19.91; C133 4.52 11.83 20.96; N134 3.75 10.67 18.85; C135 5.03 10.07 18.52; C136 5.60 9.10 19.56; C137 6.05 11.10 18.06; H138 -0.23 12.14 20.66; H139 -0.01 13.01 22.19; H140 0.57 11.34 22.01; H141 2.49 12.80 21.82; H142 1.29 14.91 21.15; H143 2.69 14.57 20.12; H144 1.08 14.23 19.53; H145 4.52 12.91 21.11; H146 4.27 11.36 21.91; H147 5.53 11.52 20.69; H148 4.81 9.44 17.65; H149 6.42 8.53 19.10; H150 6.01 9.60 20.44; H151 4.84 8.40 19.90; H152 6.33 11.79 18.86; H153 6.95 10.61 17.69; H154 5.65 11.74 17.26; C155 1.32 8.37 20.47; C156 1.02 8.11 19.00; C157 2.29 7.66 18.28; N158 0.54 9.33 18.32; C159 -0.70 9.85 18.49; C160 -1.63 9.16 19.45; N161 -1.01 10.90 17.75; C162 -2.03 11.91 18.16; C163 -2.80 11.76 19.47; C164 -1.33 13.27 18.23; H165 1.71 7.46 20.94; H166 2.08 9.16 20.56; H167 0.44 8.68 21.03; H168 0.28 7.31 18.90; H169 2.06 7.40 17.25; H170 3.03 8.45 18.30; H171 2.70 6.77 18.78; H172 -2.66 9.25 19.13; H173 -1.38 8.10 19.50; H174 -1.55 9.55 20.47; H175 -2.78 11.95 17.36; H176 -3.37 12.69 19.59; H177 -2.14 11.68 20.33; H178 -3.52 10.95 19.48; H179 -0.96 13.46 19.24; H180 -0.46 13.31 17.56; H181 -2.03 14.06 17.97", "the path's end": "Hf91 2.07 9.07 14.56; Hf98 2.65 12.97 14.77; Hf107 -0.61 10.85 15.26; O116 1.12 10.04 16.14; H119 -0.19 8.71 17.16; O122 2.52 12.61 16.84; H125 3.41 12.74 17.20; Fe127 1.94 10.87 17.68; C128 0.98 12.41 21.59; C129 2.07 12.68 20.56; C130 1.78 13.96 19.78; N131 2.21 11.57 19.64; C132 3.07 10.57 19.88; C133 3.98 10.58 21.08; N134 3.04 9.62 18.95; C135 4.13 8.69 18.68; C136 4.37 7.57 19.70; C137 5.43 9.43 18.38; H138 0.01 12.30 21.10; H139 0.90 13.23 22.31; H140 1.17 11.49 22.14; H141 3.01 12.84 21.10; H142 1.62 14.80 20.47; H143 2.60 14.21 19.11; H144 0.88 13.84 19.17; H145 4.73 11.37 20.98; H146 3.41 10.79 21.99; H147 4.49 9.64 21.21; H148 3.81 8.19 17.76; H149 4.97 6.79 19.22; H150 4.93 7.89 20.58; H151 3.44 7.12 20.04; H152 5.85 9.86 19.29; H153 6.19 8.79 17.94; H154 5.24 10.26 17.70; C155 0.92 7.22 19.42; C156 -0.47 7.52 18.90; C157 -0.98 6.39 18.02; N158 -0.51 8.77 18.13; C159 -1.18 9.88 18.47; C160 -1.49 9.99 19.94; N161 -1.48 10.80 17.58; C162 -2.43 11.87 17.99; C163 -3.69 11.44 18.74; C164 -1.75 13.09 18.59; H165 0.92 6.29 19.99; H166 1.61 7.10 18.58; H167 1.30 8.04 20.04; H168 -1.15 7.64 19.74; H169 -1.98 6.60 17.64; H170 -0.26 6.21 17.21; H171 -1.03 5.46 18.58; H172 -2.39 9.43 20.21; H173 -0.65 9.59 20.51; H174 -1.64 11.02 20.23; H175 -2.82 12.22 17.04; H176 -4.48 12.14 18.47; H177 -3.60 11.44 19.83; H178 -4.00 10.45 18.40; H179 -1.35 12.92 19.59; H180 -0.92 13.41 17.95; H181 -2.47 13.92 18.65"}, "notes_on_the_results": {"doubts": ["The program warned of the lowest product in HSE06-D3(BJ) (dispersion reference change).", "In the saddle the molecule comes within 2.3 Å of its periodic image, so the values are those of a crowded layer."]}, "run_times": ["search for the step's paths with the learned potential PET-MAD and D3(BJ) (181 atoms): 9,471 s on 16 vCPUs (AMD EPYC).", "first guesses at the step's saddles with the learned potential PET-MAD and D3(BJ) (181 atoms): 1,183 s on 16 vCPUs (AMD EPYC).", "searches for saddles and their ends with a learned potential, and not DFT, 3 runs (181 atoms): 40 to 389 s each on one shared H100.", "turning groups about their bonds, with no energies: 7 s on 4 vCPUs (AMD EPYC).", "relaxations with a learned potential, and not DFT, 2 runs (153 to 181 atoms): 57 to 69 s each on one shared H100.", "checks of the proposed structures with the learned potential PET-MAD and D3(BJ), 2 runs (181 atoms): 245 to 884 s each on 8 vCPUs (AMD EPYC).", "r²SCAN+rVV10 relaxation in our DFT code, with the learned potential PET-MAD choosing the steps, 16 runs (126 to 181 atoms): 46 to 2,940 s each on 16 vCPUs (AMD EPYC, Intel Xeon).", "r²SCAN+rVV10 single point in our DFT code, with a search for lower electronic states, 24 runs (126 to 181 atoms): 105 to 1,605 s each on 16 vCPUs (AMD EPYC, Intel Xeon, Intel Xeon 6975P-C).", "r²SCAN+rVV10 relaxation of a molecule in our DFT code, with the learned potential PET-MAD choosing the steps (55 atoms): 1,123 s on 16 vCPUs (Intel Xeon).", "r²SCAN+rVV10 single point of a molecule in our DFT code, with a search for lower electronic states (55 atoms): 119 s on 16 vCPUs (AMD EPYC).", "r²SCAN+rVV10 search for saddles and their ends in our DFT code, with the learned potential PET-MAD choosing the steps, 6 runs (181 atoms): 3,482 to 10,112 s each on 16 vCPUs (AMD EPYC, Intel Xeon).", "search for the lowest product with the learned potential PET-MAD and D3(BJ) (181 atoms): 1,432 s on 16 vCPUs (AMD EPYC).", "r²SCAN+rVV10 relaxation of a molecule in our DFT code, with the learned potential PET-MAD choosing the steps, 3 runs (28 atoms): 38 to 153 s each on 8 vCPUs (AMD EPYC, Intel Xeon).", "r²SCAN+rVV10 single point of a molecule in our DFT code, with a search for lower electronic states, 3 runs (28 atoms): 45 to 152 s each on 8 vCPUs (AMD EPYC, Intel Xeon).", "rev-vdW-DF2 single point in our DFT code, with a search for lower electronic states, 2 runs (126 to 153 atoms): 72 to 233 s each on 16 vCPUs (AMD EPYC, Intel Xeon).", "RPBE single point in our DFT code, with a search for lower electronic states, 2 runs (126 to 153 atoms): 60 to 164 s each on 16 vCPUs (AMD EPYC, Intel Xeon).", "HSE06-D3(BJ) single point in our DFT code, with a search for lower electronic states (153 atoms): 44 s on one H100.", "ωB97M-V single point in our DFT code, with a search for lower electronic states (153 atoms): 92 s on one H100.", "rev-vdW-DF2 single point of a molecule in our DFT code, with a search for lower electronic states (55 atoms): 82 s on 16 vCPUs (Intel Xeon).", "RPBE single point of a molecule in our DFT code, with a search for lower electronic states (55 atoms): 37 s on 16 vCPUs (AMD EPYC).", "HSE06-D3(BJ) single point of a molecule in our DFT code, with a search for lower electronic states, 2 runs (28 to 55 atoms): 12 to 19 s each on one H100.", "ωB97M-V single point of a molecule in our DFT code, with a search for lower electronic states, 2 runs (28 to 55 atoms): 18 to 48 s each on one H100.", "rev-vdW-DF2 single point of a molecule in our DFT code, with a search for lower electronic states (28 atoms): 44 s on 8 vCPUs (Intel Xeon).", "RPBE single point of a molecule in our DFT code, with a search for lower electronic states (28 atoms): 24 s on 8 vCPUs (Intel Xeon).", "HSE06-D3(BJ) single point in our DFT code, with a search for lower electronic states (126 atoms): 18 s on one H200.", "ωB97M-V single point in our DFT code, with a search for lower electronic states (126 atoms): 56 s on one H200.", "rev-vdW-DF2 single points on 5 structures in our DFT code, with a search for lower electronic states (181 atoms): 1,103 s on 16 vCPUs (Intel Xeon).", "RPBE single points on 5 structures in our DFT code, with a search for lower electronic states (181 atoms): 1,711 s on 16 vCPUs (Intel Xeon).", "HSE06-D3(BJ) single points on 5 structures in our DFT code, with a search for lower electronic states (181 atoms): 228 s on one H100.", "ωB97M-V single points on 5 structures in our DFT code, with a search for lower electronic states (181 atoms): 570 s on one H100.", "r²SCAN+rVV10 force constants by finite differences in our DFT code, 10 runs (55 to 181 atoms): 753 to 7,164 s each on 16 vCPUs (AMD EPYC, Intel Xeon, Intel Xeon 6975P-C).", "r²SCAN+rVV10 force constants by finite differences in our DFT code (28 atoms): 664 s on 8 vCPUs (Intel Xeon).", "rev-vdW-DF2 single points on 4 structures in our DFT code, with a search for lower electronic states (181 atoms): 2,036 s on 16 vCPUs (Intel Xeon).", "RPBE single points on 4 structures in our DFT code, with a search for lower electronic states (181 atoms): 1,120 s on 16 vCPUs (Intel Xeon).", "HSE06-D3(BJ) single points on 4 structures in our DFT code, with a search for lower electronic states (181 atoms): 165 s on one H100.", "ωB97M-V single points on 4 structures in our DFT code, with a search for lower electronic states (181 atoms): 474 s on one H100."]}